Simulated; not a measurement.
{"formula": "GdH3", "space_group": "P6_3/mmc", "property": "refractive index and optical absorption", "method": {"name": "r²SCAN by independent particles, moved to HSE06's gap, without excitons, local fields, phonons or spin–orbit coupling", "program": "dft", "known_error": "We have no test on magnets, and in our tests on 54 other crystals with direct gaps over 1.2 eV, it missed the refractive index measured below the gap by 3% on average."}, "notes": ["In a magnet one shift for all transitions is crude, and those within an ion's own shell, which colour many such crystals, are missing. r²SCAN misplaces the f levels of Gd, so the transitions from or to them are unreliable.", "The remaining notes are on the crystal's structure and ground state.", "A real form can lie above another if it is made at high pressure or temperature. DFT can also misrank two forms, as r²SCAN puts rutile above anatase, and hcp Co above bcc.", "r²SCAN can choose the wrong magnetic order, or give one to a crystal that really has none."], "caution": "Some of these results are doubtful; see the notes after them.", "values": {"refractive_index_at_long_wavelengths": 2.62, "electronic_permittivity": 6.84, "refractive_index_at_589_nm": 3.02, "refractive_index_at_589_nm_by_polarisation": {"across c": 3.01, "along c": 3.05}, "birefringence_at_long_wavelengths": 0.12, "birefringence_at_589_nm": 0.052, "abbe_number": null, "onset_of_direct_absorption_at_1_per_μm_eV": 2.22, "onset_above_band_gap_eV": 2.01, "onset_of_direct_absorption_at_10_per_μm_eV": 2.56, "direct_absorption_at_589_nm_per_μm": 0.19, "efficiency_of_an_ideal_solar_cell_0.5_μm_thick_by_direct_absorption_percent": 0.2}, "structure": {"cell": {"a": 3.72, "c": 6.701}, "sites": [["Gd", "2c", "1/3", "2/3", 0.25], ["H", "2b", 0, 0, 0.25], ["H", "4f", "1/3", "2/3", 0.5931]], "relaxed_in": "r²SCAN", "starting_structure": "a calculated one from the Materials Project"}, "ground_state": {"method": "r²SCAN", "program": "dft", "energy_above_hull_meV_per_atom": 6, "magnetic_order": "antiferromagnetic", "kind_of_order_is_decided_in_this_method": false}, "notes_on_the_results": {"notes": ["Every transition is moved up by 0.21 eV, which makes the least direct gap 0.59 eV, as in HSE06. The band gap in HSE06 is 0.22 eV, and without phonons nothing is absorbed between the two.", "The transition across r²SCAN's least direct gap is weak: its Kane energy 2|p|²/m is 0.02 eV, as a mean over polarisations (0.03 across c and 0.00 along c). The first transition at that point whose mean Kane energy is 1 eV or more lies 1.70 eV higher.", "Direct absorption that is under 1 per μm, but can still matter in a thick piece, begins at the least direct gap of 0.59 eV.", "Some polarisation reaches 1 per μm at 2.21 eV, and at 2.41 eV all of them do, a spread of 0.20 eV. By axis, it is first reached at 2.39 eV across c and 2.21 eV along c.", "Up to 8 eV, the mean ε₂, smoothed, has peaks of 6.6 at 3.6 eV and 6.6 at 4.8 eV.", "Light of 589 nm lies above the direct gap, so the index there is the real part of a complex one, which we haven't tested and which can change fast with the wavelength. The mean index rises by 0.5137 from 656 to 486 nm, for an Abbe number of 3.9, which doesn't count, since the crystal absorbs at or near those wavelengths.", "Sunlight (AM1.5G) offers 69.0 mA/cm² above the band gap of 0.22 eV, of which a film 500 nm thick on a mirror, with no reflection at its front, absorbs 16.6 by direct transitions. With only the radiative loss of a perfect absorber with that gap, a film's efficiency would be 0.2%. With so indirect a gap a real film also absorbs with a phonon's help, as silicon does, and could be far more efficient.", "The order of its spins splits polarisations that the given structure makes alike, so the spread of the onsets is unsure, and the birefringence may owe something to that order.", "The onsets share the error of HSE06's gap. In our tests on 27 semiconductors to which it gave under 1 eV, HSE06 missed the measured gap by 0.2 eV on average.", "The remaining notes are on the crystal's structure and ground state.", "The crystal lies 6 meV per atom above another structure of this formula, a measured one (COD 1520968) in space group P-3c1.", "The magnetic order is undecided, since the lowest states are too close to rank with confidence.", "In r²SCAN, a gap as narrow as this crystal's is often half the real one, or less."]}, "run_times": {"this_property": ["HSE06 single point with band energies, 3 runs (32 atoms, 36 k-points, spin-polarised): from 54 s (bands at 4 k-points) to 89 s (bands at 12 k-points) on 16 vCPUs (AMD EPYC), summing to 3.6 min.", "PBEsol+U single point, 2 runs (32 atoms, 8 k-points, spin-polarised): 9 to 16 s each on 4 vCPUs (AMD EPYC).", "PBEsol+U search for the lowest filling of the orbitals (32 atoms, 8 k-points, spin-polarised, light settings): 2.1 min on 4 vCPUs (AMD EPYC).", "HSE06 single point with band energies (32 atoms, 36 k-points, bands at 4 k-points, spin-polarised): 4.8 min on 16 vCPUs (AMD EPYC).", "r²SCAN single point with independent-particle optics, 2 runs (32 atoms, 384 k-points, spin-polarised): 59 s (1 k-point for the optics, 132 empty bands) and 86 min (174 empty bands) on 16 vCPUs (AMD EPYC).", "Together these used 25 vCPU-hours."]}}